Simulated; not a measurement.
{"material": "amorphous SiO₂/largely crystalline HfO₂ with an oxide layer of 50% Bi and 50% Rb", "family": "dipole layers between amorphous silica and largely crystalline hafnia", "design": {"dopant": "Rb", "codopant": "Bi", "share": 50}, "added_cations_1e14_per_cm2": {"Bi": 3.63, "Rb": 3.63}, "method": "Learned potentials made this structure. NEP89 quenched the two films, and PET-MAD relaxed them, and then, with every mass set to 25 u, melted the middle of the stack at 5000 K, held it at 3200 K for 4.5 ps, cooled it to 1400 K in 9 ps and then to 100 K, and relaxed it. r²SCAN at 500 eV (PAW, Γ point, dipole correction) then relaxed it for up to 12 steps, towards 0.12 eV/Å. Atoms tagged 0 stayed where the potentials put them, and those tagged 2 moved as one body. The undoped stacks' and crystalline oxides' values were calculated beforehand in the DFT code, with the same PAW files. A threshold shift is the vacuum step of a blank, which is the same stack with a layer of HfO₂, less this stack's.", "check_against_measurements": "This method missed its check: for six elements, differences between mean shifts were 0.32 V off, where 0.25 was allowed and predicting no change gives 0.44. That supports a large change's direction, and not its size. The other quantities are unchecked. No measured shift was compared for Bi. No measured shift was compared for Rb.", "limits": "There is no silicon channel, gate metal or fixed charge, and the layer was put at the interface by hand. The potentials have no explicit long-range electrostatics. PET-MAD's energies favour large dipoles more than r²SCAN's do, so it probably exaggerates differences between layers. The slab's free faces can set its gap. The melt's height is fixed by an assumed volume for each oxide, which the added thickness mostly repeats.", "note": "This is one small glass. Its step scatters from glass to glass by 0.6 to 1.2 V, depending on the layer, so only the mean of many is a prediction. A state's shares are as the DFT code divides it among the atoms, and another division would give other shares.", "zero_of_the_shifts": "The blank only adds HfO₂ to HfO₂, which should shift nothing, yet its vacuum step lies 0.26 ± 0.05 V from that of the stack with no layer, for an unknown cause. So the zero of these shifts is unsure by about that much, and those from the blank were mostly more negative than the measured ones.", "threshold_shift_of_all_cells_V": {"mean": -1.422, "standard_error": 0.084, "cells": 125, "mean_from_the_stack_with_no_layer": -1.171}, "r2SCAN": {"vacuum_step_hafnia_less_silica_eV": -1.115, "slab_gap_eV": 3.2, "highest_filled_state_shares": {"O": 0.94, "Si": 0.04, "Hf": 0.0, "Rb": 0.01, "Bi": 0.0}, "lowest_empty_state_shares": {"O": 0.4, "Si": 0.0, "Hf": 0.12, "Rb": 0.11, "Bi": 0.37}, "threshold_shift_V": -0.456, "largest_force_left_eV_per_angstrom": 0.089, "dopants": {"Bi": {"effective_coordination_number": 3.84, "oxygen_bond_angstrom": 2.182, "share_of_its_oxygens_on_Si": 0.33, "share_of_its_oxygens_on_Hf": 0.6}, "Rb": {"effective_coordination_number": 5.42, "oxygen_bond_angstrom": 2.964, "share_of_its_oxygens_on_Si": 0.8, "share_of_its_oxygens_on_Hf": 0.24}}, "Si_O_Si_bridges": 43, "oxygens_on_one_Si": 10, "O_O_bonds": 0}, "structure_from_the_learned_potentials": {"cell_angstrom": [10.5, 10.5, 30.0], "elements": "O Si Si O O Si Si O O Si O O O O O O Si Si O O O O O Si O O O O O Si O O Si Si Si O O O O O Si O Si O O Si O Si O O O O O O Si Si Si O Si O Si O O O O O Si Si Si O O O O O O O Hf O O Hf Hf O Hf O Hf O O Hf O O O Hf O O Hf O Hf O O Hf O O O O Hf O O O Hf Hf O O O Hf O Hf O Hf O O O Hf O Hf O Hf O O O Hf O O Hf O O Hf O Hf O O O Hf O O Rb Rb Bi Bi O Rb Bi O O O O Bi O Rb O O", "tags": "0111011010010010000011001111000001011000110100110100011000110100110110001221211212112121121222211112112222122112222121112112211212111221221121221111111111111111", "positions_angstrom": [[3.617, 1.126, 7.624], [0.658, 0.447, 11.829], [6.827, 1.593, 14.473], [7.716, 0.854, 10.373], [2.63, 7.328, 5.798], [7.283, 5.884, 11.531], [3.494, 1.208, 11.538], [6.095, 4.151, 6.035], [0.415, 1.372, 13.06], [1.507, 3.139, 6.42], [9.418, 0.23, 6.252], [1.886, 8.313, 10.148], [2.141, 4.634, 6.182], [0.182, 6.115, 6.244], [4.984, 0.592, 11.045], [10.441, 2.784, 6.088], [6.279, 2.517, 6.225], [1.749, 6.162, 6.574], [7.219, 9.412, 7.103], [8.988, 1.961, 8.174], [4.293, 8.386, 13.992], [8.278, 0.991, 14.846], [2.459, 2.173, 5.524], [8.832, 9.543, 7.204], [6.129, 2.879, 10.434], [4.579, 8.139, 11.434], [8.113, 7.31, 11.148], [2.091, 7.803, 12.678], [9.32, 8.074, 6.808], [2.61, 7.685, 8.893], [4.846, 8.746, 6.565], [6.202, 2.205, 7.824], [6.778, 5.261, 7.025], [5.946, 10.229, 16.777], [9.443, 6.507, 7.18], [10.382, 1.067, 10.452], [6.72, 1.415, 12.795], [1.699, 2.822, 8.015], [9.465, 6.393, 8.811], [7.808, 2.2, 5.773], [1.045, 8.117, 11.502], [5.944, 6.048, 10.646], [3.26, 8.761, 6.341], [0.182, 6.733, 11.199], [5.09, 1.649, 5.508], [9.194, 1.832, 6.55], [2.838, 1.849, 10.151], [3.725, 7.555, 12.74], [9.324, 9.931, 8.703], [8.577, 5.009, 10.913], [3.969, 6.852, 9.207], [2.619, 8.9, 7.819], [6.53, 4.688, 8.525], [0.083, 9.356, 11.855], [6.389, 1.42, 11.182], [3.077, 2.262, 8.652], [6.088, 8.315, 7.471], [6.265, 6.781, 6.98], [9.305, 6.418, 10.413], [2.298, 0.094, 11.74], [3.602, 1.123, 5.994], [3.654, 2.279, 12.676], [8.343, 5.433, 6.681], [1.749, 6.509, 8.181], [5.771, 0.716, 15.429], [7.576, 10.178, 17.16], [5.746, 3.326, 8.902], [9.104, 0.876, 9.464], [5.182, 7.38, 10.141], [5.972, 8.356, 9.103], [3.092, 10.142, 5.491], [4.138, 3.494, 8.752], [4.192, 9.759, 20.363], [0.258, 7.925, 22.486], [0.307, 9.677, 24.44], [9.459, 9.733, 20.777], [1.673, 9.675, 22.966], [4.248, 2.464, 19.967], [7.204, 1.05, 19.27], [6.922, 2.668, 22.984], [0.192, 8.116, 20.379], [5.511, 0.923, 22.496], [9.146, 1.043, 16.684], [2.752, 9.702, 16.693], [9.514, 4.419, 24.076], [4.003, 7.704, 18.696], [8.366, 9.672, 24.506], [0.166, 4.256, 20.4], [1.339, 4.523, 18.784], [8.033, 4.418, 22.697], [8.745, 2.782, 17.42], [6.922, 6.169, 22.984], [3.109, 9.673, 24.5], [8.368, 6.172, 24.506], [1.673, 2.674, 22.963], [6.685, 9.628, 20.891], [5.283, 7.953, 20.363], [2.802, 2.467, 16.822], [9.223, 7.803, 19.034], [6.925, 9.67, 22.979], [1.502, 9.642, 20.8], [5.503, 5.947, 15.596], [5.552, 2.668, 24.456], [5.506, 4.418, 22.498], [1.672, 6.175, 22.965], [2.788, 7.925, 22.682], [6.638, 8.168, 18.896], [8.036, 7.92, 22.692], [9.512, 7.921, 24.076], [5.23, 4.412, 20.331], [6.581, 6.166, 20.637], [5.508, 7.914, 22.497], [8.366, 2.668, 24.509], [9.514, 0.922, 24.074], [5.553, 6.167, 24.456], [2.948, 9.62, 18.679], [0.256, 4.424, 22.484], [5.479, 0.884, 20.302], [9.756, 0.237, 18.534], [8.942, 4.862, 19.641], [0.309, 2.674, 24.441], [2.667, 2.88, 18.712], [6.59, 2.804, 20.919], [4.255, 4.422, 24.078], [5.551, 9.671, 24.447], [2.69, 6.216, 19.311], [1.145, 6.201, 20.792], [2.79, 0.923, 22.68], [1.934, 0.904, 18.94], [4.255, 7.921, 24.078], [4.003, 6.206, 20.795], [4.986, 0.122, 18.064], [0.308, 0.826, 20.262], [2.786, 4.427, 22.682], [0.308, 6.172, 24.442], [8.067, 9.635, 19.27], [0.261, 0.928, 22.484], [4.256, 0.921, 24.076], [1.53, 7.974, 18.808], [1.52, 2.695, 20.765], [8.039, 0.921, 22.689], [7.935, 2.963, 19.226], [3.11, 2.674, 24.492], [3.109, 6.175, 24.497], [9.295, 3.42, 13.393], [0.266, 8.338, 16.364], [7.628, 6.24, 18.551], [2.388, 0.962, 15.396], [6.462, 4.265, 18.766], [7.096, 8.88, 13.492], [4.137, 7.5, 15.917], [9.559, 2.485, 20.353], [3.834, 4.645, 18.778], [5.734, 8.713, 16.267], [3.876, 5.975, 12.857], [5.263, 4.563, 14.056], [6.776, 3.148, 14.794], [2.314, 4.392, 11.294], [0.422, 0.729, 16.006], [6.986, 5.528, 13.042]]}, "structure_after_r2SCAN": {"cell_angstrom": [10.5, 10.5, 30.0], "elements": "O Si Si O O Si Si O O Si O O O O O O Si Si O O O O O Si O O O O O Si O O Si Si Si O O O O O Si O Si O O Si O Si O O O O O O Si Si Si O Si O Si O O O O O Si Si Si O O O O O O O Hf O O Hf Hf O Hf O Hf O O Hf O O O Hf O O Hf O Hf O O Hf O O O O Hf O O O Hf Hf O O O Hf O Hf O Hf O O O Hf O Hf O Hf O O O Hf O O Hf O O Hf O Hf O O O Hf O O Rb Rb Bi Bi O Rb Bi O O O O Bi O Rb O O", "tags": "0111011010010010000011001111000001011000110100110100011000110100110110001221211212112121121222211112112222122112222121112112211212111221221121221111111111111111", "positions_angstrom": [[3.617, 1.126, 7.624], [0.787, 0.557, 11.723], [7.277, 1.88, 14.275], [7.79, 0.877, 10.341], [2.63, 7.328, 5.798], [7.304, 6.004, 11.526], [3.607, 1.171, 11.513], [6.095, 4.151, 6.035], [0.632, 1.71, 12.75], [1.507, 3.139, 6.42], [9.418, 0.23, 6.252], [1.882, 8.33, 10.14], [2.141, 4.634, 6.182], [0.182, 6.115, 6.244], [5.107, 0.592, 11.026], [10.441, 2.784, 6.088], [6.279, 2.517, 6.225], [1.749, 6.162, 6.574], [7.219, 9.412, 7.103], [8.988, 1.961, 8.174], [4.321, 8.698, 13.915], [8.75, 1.287, 14.535], [2.459, 2.173, 5.524], [8.832, 9.543, 7.204], [6.156, 2.914, 10.418], [4.57, 8.142, 11.414], [8.1, 7.413, 11.032], [2.134, 7.794, 12.675], [9.32, 8.074, 6.808], [2.61, 7.685, 8.893], [4.846, 8.746, 6.565], [6.202, 2.205, 7.824], [6.778, 5.261, 7.025], [6.537, 10.497, 16.532], [9.443, 6.507, 7.18], [10.502, 1.03, 10.311], [6.885, 1.563, 12.697], [1.699, 2.822, 8.015], [9.465, 6.393, 8.811], [7.808, 2.2, 5.773], [1.08, 8.188, 11.524], [5.94, 6.055, 10.658], [3.26, 8.761, 6.341], [0.158, 6.837, 11.244], [5.09, 1.649, 5.508], [9.194, 1.832, 6.55], [2.913, 1.854, 10.166], [3.787, 7.674, 12.801], [9.324, 9.931, 8.703], [8.589, 5.097, 10.957], [3.969, 6.852, 9.207], [2.619, 8.9, 7.819], [6.53, 4.688, 8.525], [0.177, 9.471, 11.918], [6.485, 1.476, 11.132], [3.077, 2.262, 8.652], [6.088, 8.315, 7.471], [6.265, 6.781, 6.98], [9.318, 6.485, 10.405], [2.408, 0.062, 11.702], [3.602, 1.123, 5.994], [3.794, 2.202, 12.691], [8.343, 5.433, 6.681], [1.749, 6.509, 8.181], [6.258, 1.067, 15.294], [8.182, 10.42, 16.811], [5.746, 3.326, 8.902], [9.159, 0.881, 9.433], [5.18, 7.382, 10.134], [5.972, 8.356, 9.103], [3.092, 10.142, 5.491], [4.138, 3.494, 8.752], [4.843, 10.081, 20.095], [0.92, 8.263, 22.087], [0.969, 10.014, 24.042], [10.12, 10.063, 20.394], [2.335, 10.012, 22.567], [4.91, 2.793, 19.584], [7.875, 1.38, 18.877], [7.584, 3.006, 22.586], [0.819, 8.427, 19.986], [6.173, 1.26, 22.097], [9.775, 1.299, 16.292], [3.388, 9.965, 16.501], [10.176, 4.757, 23.678], [4.629, 8.061, 18.395], [9.028, 10.01, 24.107], [0.805, 4.591, 20.01], [1.994, 4.839, 18.409], [8.695, 4.756, 22.299], [9.419, 3.067, 16.984], [7.584, 6.507, 22.585], [3.771, 10.01, 24.102], [9.03, 6.51, 24.107], [2.335, 3.012, 22.565], [7.354, 9.956, 20.493], [5.943, 8.279, 19.998], [3.47, 2.809, 16.452], [9.851, 8.12, 18.661], [7.587, 10.008, 22.581], [2.16, 9.963, 20.363], [6.039, 6.281, 15.663], [6.214, 3.006, 24.058], [6.168, 4.755, 22.099], [2.334, 6.512, 22.567], [3.45, 8.263, 22.283], [7.271, 8.466, 18.506], [8.698, 8.258, 22.294], [10.174, 8.259, 23.677], [5.902, 4.74, 19.931], [7.251, 6.489, 20.239], [6.17, 8.251, 22.099], [9.028, 3.006, 24.111], [10.176, 1.259, 23.676], [6.215, 6.504, 24.058], [3.514, 9.942, 18.498], [0.918, 4.761, 22.086], [6.142, 1.213, 19.907], [10.391, 0.548, 18.145], [9.606, 5.189, 19.201], [0.971, 3.012, 24.043], [3.323, 3.217, 18.349], [7.264, 3.147, 20.507], [4.917, 4.76, 23.68], [6.213, 10.008, 24.048], [3.335, 6.528, 18.966], [1.794, 6.52, 20.415], [3.452, 1.26, 22.281], [2.552, 1.267, 18.572], [4.917, 8.259, 23.68], [4.663, 6.52, 20.431], [5.642, 0.407, 17.848], [0.927, 1.172, 19.869], [3.448, 4.764, 22.283], [0.97, 6.51, 24.044], [8.713, 9.939, 18.893], [0.923, 1.266, 22.085], [4.918, 1.259, 23.678], [2.153, 8.261, 18.444], [2.163, 3.04, 20.382], [8.701, 1.258, 22.291], [8.598, 3.287, 18.79], [3.772, 3.011, 24.094], [3.771, 6.513, 24.099], [9.775, 3.861, 13.425], [0.946, 8.629, 15.869], [8.271, 6.561, 18.098], [3.092, 1.19, 15.123], [7.125, 4.604, 18.347], [7.187, 9.118, 13.201], [4.58, 7.825, 15.878], [10.205, 2.823, 19.94], [4.495, 4.981, 18.399], [6.22, 9.038, 15.922], [4.03, 6.138, 13.16], [5.569, 4.812, 14.301], [7.278, 3.452, 14.529], [2.588, 4.396, 11.49], [1.046, 0.998, 15.594], [7.056, 5.84, 13.071]]}, "run_times": ["melt and quench of 2 cells with the learned potential PET-MAD, 64 runs (160 atoms): 1,852 to 6,949 s each on 4 vCPUs (AMD EPYC, Intel Xeon).", "r²SCAN relaxation, 125 runs (160 atoms): 99 to 931 s each on 16 vCPUs (AMD EPYC, Intel Xeon).", "HSE06 single point, 3 runs (160 atoms): 389 to 431 s each on 16 vCPUs (AMD EPYC)."]}